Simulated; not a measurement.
{"material": "amorphous Si₀.₆Al₀.₄O₁.₈ on Ge", "family": "amorphous insulators on silicon, germanium and other cubic channels", "design": {"channel": "Ge", "host": "Si", "guest": "Al", "share": 0.4, "nitrogen": 0}, "what": "one periodic stack of amorphous Si₀.₆Al₀.₄O₁.₈ and Ge(001), with two interfaces", "formula": "Al20Ge88O106Si30", "method": "A stack is periodic, with two abrupt interfaces on Ge(001), and has no native oxide, interlayer, hydrogen or fixed charge. The insulator has just enough extra anions to take the electrons of the faces' cut bonds. The insulator was melted and quenched between the faces by the learned potential PET-MAD, with every mass set to 25 u, under restraints that keep the channel whole, its back bonds free of anions, the anions apart and the film unpolarised. Then r²SCAN relaxed it for up to about eight steps at one k-point, with the channel's inner planes held, and lined up the two sides by the potentials at their atoms. The insulator's edges are medians over 6 cells of the glass alone, which PET-MAD quenched and r²SCAN relaxed. They are from PBE0 with 1/ε∞ of exact exchange, in one snapshot of PET-MAD's zero-point and 300 K vibrations. The channel's edges are HSE06's at r²SCAN's lattice, with the valence edge raised as spin–orbit coupling raises r²SCAN's. The code is our DFT code, but for the channel's lattice and spin–orbit shift and the glass's ε∞, which are VASP's.", "check_against_measurements": {"summary": "This method failed its check, against internal photoemission from one group on 12 channels and photoemission from seven groups on silicon. Between channels, a change in the insulator's conduction edge over the channel's valence edge was 0.68 eV off (root mean square), where 0.5 was allowed and predicting no change gives 0.70. A change of insulator was 0.69 eV off for electrons, against 0.64, and 0.87 for holes, against 0.92. Without silica, both were about twice as far off as predicting no change. Against internal photoemission, the conduction edges of insulators other than silica lay 0.5 eV too low on silicon, on average, and 0.5 eV too high on germanium. Barriers for holes were 0.7 eV too high on average, and Al₂O₃'s and HfO₂'s on silicon 0.9 to 2.3 eV too high. Nine of the alloy channels weren't compared, SiGe among them. The channel's gap, which the barrier for electrons subtracts, is unchecked, as are the density, the permittivity and the bonds.", "properties": {}}, "caveats": ["The potential feels no long-range field, and it sets where the ions near the interface end up, and so the interface's dipole. Melting eight pairs again in r²SCAN moved their mean barriers by up to 0.7 eV, and the standard errors leave that out.", "A stack has a gap if r²SCAN gives it over 0.3 eV at its one k-point. The others are averaged in, and the mean is unsound if they are the majority.", "By our own rule, a cell is partly crystallised if its cations' strongest Bragg peak is over half a perfect crystal's. Glassy ones have 0.15 to 0.4 of it, and some lie between.", "The hybrid's gaps of these glasses can miss those of real films by about 2 eV either way. Silica's is 9.9 eV against a measured 8.9 (Afanas'ev and Stesmans, 2000)."], "this_stack": {"electron_barrier_ev": 5.122, "hole_barrier_ev": 2.967, "r2scan_gap_at_one_k_point_ev": 0.514}, "mean_of_all_stacks": {"electron_barrier_ev": 4.495, "hole_barrier_ev": 3.595, "percent_with_a_gap": 70.0}, "partly_crystallised": false, "strongest_bragg_peak_of_the_cations": 0.199, "mean_atom_of_the_channel_faces": {"bonds_to_insulator_anions": 1.938, "bonds_to_insulator_cations": 0.0, "bonds_along_the_face": 0.0, "share_with_under_four_bonds": 0.125}, "largest_force_left_ev_angstrom": 0.349, "quench_ps": 13.8, "structure_from_learned_potential": {"lattice_angstrom": [[11.361, 0.0, 0.0], [0.0, 11.361, 0.0], [0.0, 0.0, 33.642]], "sites_fractional": [["Ge", 0.0496, 0.0433, 0.418], ["Ge", 0.2861, 0.244, 0.4169], ["Ge", 0.037, 0.5191, 0.4151], ["Ge", 0.2232, 0.7403, 0.4196], ["Ge", 0.5499, 0.0159, 0.4429], ["Ge", 0.7123, 0.2444, 0.4349], ["Ge", 0.521, 0.5197, 0.4098], ["Ge", 0.7922, 0.7827, 0.4223], ["Ge", 0.1514, 0.377, 0.3781], ["Ge", 0.4192, 0.112, 0.3817], ["Ge", 0.1307, 0.8839, 0.3758], ["Ge", 0.3735, 0.6391, 0.3788], ["Ge", 0.6456, 0.3749, 0.3773], ["Ge", 0.8773, 0.1456, 0.3861], ["Ge", 0.63, 0.8896, 0.3853], ["Ge", 0.89, 0.6331, 0.3793], ["Ge", 0.0073, 0.2562, 0.3394], ["Ge", 0.2663, 0.0097, 0.3384], ["Ge", 0.0053, 0.759, 0.3359], ["Ge", 0.2594, 0.5082, 0.3359], ["Ge", 0.5085, 0.2551, 0.337], ["Ge", 0.7616, 0.0087, 0.3408], ["Ge", 0.5119, 0.7597, 0.3395], ["Ge", 0.7614, 0.5104, 0.3374], ["Ge", 0.125, 0.125, 0.2955], ["Ge", 0.375, 0.375, 0.2955], ["Ge", 0.125, 0.625, 0.2955], ["Ge", 0.375, 0.875, 0.2955], ["Ge", 0.625, 0.125, 0.2955], ["Ge", 0.875, 0.375, 0.2955], ["Ge", 0.625, 0.625, 0.2955], ["Ge", 0.875, 0.875, 0.2955], ["Ge", 0.0, 0.0, 0.2533], ["Ge", 0.25, 0.25, 0.2533], ["Ge", 0.0, 0.5, 0.2533], ["Ge", 0.25, 0.75, 0.2533], ["Ge", 0.5, 0.0, 0.2533], ["Ge", 0.75, 0.25, 0.2533], ["Ge", 0.5, 0.5, 0.2533], ["Ge", 0.75, 0.75, 0.2533], ["Ge", 0.125, 0.375, 0.2111], ["Ge", 0.375, 0.125, 0.2111], ["Ge", 0.125, 0.875, 0.2111], ["Ge", 0.375, 0.625, 0.2111], ["Ge", 0.625, 0.375, 0.2111], ["Ge", 0.875, 0.125, 0.2111], ["Ge", 0.625, 0.875, 0.2111], ["Ge", 0.875, 0.625, 0.2111], ["Ge", 0.0, 0.25, 0.1688], ["Ge", 0.25, 0.0, 0.1688], ["Ge", 0.0, 0.75, 0.1688], ["Ge", 0.25, 0.5, 0.1688], ["Ge", 0.5, 0.25, 0.1688], ["Ge", 0.75, 0.0, 0.1688], ["Ge", 0.5, 0.75, 0.1688], ["Ge", 0.75, 0.5, 0.1688], ["Ge", 0.125, 0.125, 0.1266], ["Ge", 0.375, 0.375, 0.1266], ["Ge", 0.125, 0.625, 0.1266], ["Ge", 0.375, 0.875, 0.1266], ["Ge", 0.625, 0.125, 0.1266], ["Ge", 0.875, 0.375, 0.1266], ["Ge", 0.625, 0.625, 0.1266], ["Ge", 0.875, 0.875, 0.1266], ["Ge", 0.0005, 0.0009, 0.0874], ["Ge", 0.2439, 0.2544, 0.0841], ["Ge", 0.9971, 0.4972, 0.0839], ["Ge", 0.2545, 0.7466, 0.0827], ["Ge", 0.4998, 0.0001, 0.0806], ["Ge", 0.7423, 0.2512, 0.0816], ["Ge", 0.4984, 0.4961, 0.0814], ["Ge", 0.7403, 0.7547, 0.0845], ["Ge", 0.1213, 0.3779, 0.0386], ["Ge", 0.3535, 0.1174, 0.0424], ["Ge", 0.1178, 0.8723, 0.0467], ["Ge", 0.3769, 0.624, 0.0369], ["Ge", 0.6014, 0.3553, 0.0349], ["Ge", 0.8673, 0.1099, 0.0451], ["Ge", 0.6245, 0.8726, 0.0356], ["Ge", 0.8477, 0.607, 0.047], ["Ge", 0.9993, 0.224, 0.0022], ["Ge", 0.2042, 0.0155, 0.0013], ["Ge", 0.9789, 0.7414, 0.0162], ["Ge", 0.2699, 0.4793, 0.9938], ["Ge", 0.4419, 0.2418, 0.9911], ["Ge", 0.7998, 0.9525, 0.9984], ["Ge", 0.5159, 0.7334, 0.9916], ["Ge", 0.7067, 0.5107, 0.998], ["O", 0.0006, 0.4446, 0.9542], ["Si", 0.4734, 0.2921, 0.4839], ["O", 0.1854, 0.5457, 0.7248], ["O", 0.2633, 0.9969, 0.5927], ["Si", 0.3854, 0.9718, 0.7071], ["Al", 0.3498, 0.2387, 0.6834], ["O", 0.9228, 0.4294, 0.6], ["O", 0.4211, 0.113, 0.7075], ["O", 0.5456, 0.5005, 0.8761], ["O", 0.5003, 0.0751, 0.5916], ["O", 0.368, 0.9543, 0.8856], ["Si", 0.257, 0.5714, 0.7658], ["O", 0.7441, 0.0846, 0.5848], ["O", 0.6196, 0.0636, 0.7509], ["O", 0.6605, 0.1422, 0.6654], ["Si", 0.8765, 0.088, 0.5701], ["O", 0.2591, 0.9707, 0.9564], ["Al", 0.5672, 0.1536, 0.9163], ["Al", 0.6998, 0.5828, 0.6403], ["Si", 0.1152, 0.3789, 0.7995], ["O", 0.3255, 0.1974, 0.5645], ["Al", 0.3101, 0.065, 0.92], ["O", 0.1052, 0.1276, 0.9828], ["O", 0.4698, 0.8036, 0.9495], ["Si", 0.4727, 0.1947, 0.5655], ["O", 0.5132, 0.3099, 0.739], ["Al", 0.6327, 0.6258, 0.8732], ["O", 0.0859, 0.8651, 0.7612], ["O", 0.3653, 0.369, 0.9755], ["O", 0.7978, 0.141, 0.8884], ["Si", 0.8911, 0.4511, 0.8433], ["Al", 0.8199, 0.6581, 0.7077], ["O", 0.5805, 0.4852, 0.6341], ["O", 0.8502, 0.7434, 0.5356], ["O", 0.9892, 0.3752, 0.8215], ["O", 0.167, 0.1437, 0.413], ["Si", 0.2843, 0.2284, 0.8535], ["Al", 0.9203, 0.4255, 0.652], ["O", 0.482, 0.2858, 0.6625], ["O", 0.9033, 0.8056, 0.7988], ["O", 0.7723, 0.1496, 0.8103], ["O", 0.2522, 0.1824, 0.6435], ["O", 0.7772, 0.3179, 0.4755], ["O", 0.2294, 0.1627, 0.8921], ["Al", 0.5776, 0.1862, 0.7173], ["O", 0.8046, 0.6013, 0.7549], ["O", 0.6051, 0.5111, 0.7642], ["O", 0.9612, 0.4076, 0.5231], ["O", 0.6161, 0.6199, 0.976], ["Al", 0.7778, 0.099, 0.7619], ["O", 0.0763, 0.0078, 0.4688], ["Si", 0.1434, 0.4117, 0.713], ["O", 0.2599, 0.3371, 0.7044], ["O", 0.5391, 0.301, 0.5868], ["O", 0.5685, 0.7712, 0.8739], ["O", 0.9704, 0.0445, 0.6022], ["O", 0.5704, 0.264, 0.8817], ["O", 0.3819, 0.5015, 0.7639], ["Si", 0.4988, 0.4183, 0.7697], ["Al", 0.5056, 0.879, 0.9054], ["O", 0.263, 0.9142, 0.8125], ["Si", 0.9191, 0.3484, 0.4821], ["O", 0.1181, 0.328, 0.5797], ["Si", 0.5007, 0.3718, 0.8616], ["Si", 0.491, 0.3794, 0.6262], ["O", 0.5049, 0.4211, 0.5005], ["Al", 0.1884, 0.9042, 0.4925], ["O", 0.5091, 0.3642, 0.8135], ["O", 0.2739, 0.8252, 0.4581], ["O", 0.4305, 0.1572, 0.9448], ["O", 0.9858, 0.2252, 0.4734], ["O", 0.836, 0.0212, 0.9532], ["O", 0.8706, 0.8428, 0.4601], ["O", 0.3465, 0.9556, 0.6595], ["O", 0.9439, 0.4467, 0.4479], ["O", 0.4942, 0.8905, 0.7176], ["O", 0.6279, 0.7947, 0.5404], ["Si", 0.074, 0.5685, 0.951], ["Al", 0.638, 0.0646, 0.6202], ["Si", 0.9494, 0.9863, 0.6464], ["O", 0.714, 0.9241, 0.7032], ["Si", 0.2499, 0.0694, 0.5517], ["O", 0.7707, 0.4604, 0.8182], ["O", 0.9021, 0.0127, 0.5272], ["O", 0.6745, 0.1934, 0.9525], ["O", 0.9165, 0.801, 0.8769], ["Al", 0.2449, 0.2957, 0.6043], ["O", 0.3534, 0.4003, 0.6133], ["O", 0.8895, 0.8302, 0.9853], ["O", 0.6947, 0.7034, 0.6751], ["O", 0.6524, 0.8376, 0.7735], ["O", 0.0867, 0.3517, 0.7531], ["O", 0.0782, 0.8326, 0.5165], ["O", 0.0537, 0.4146, 0.6765], ["Si", 0.3716, 0.9799, 0.8357], ["Si", 0.9825, 0.3489, 0.5675], ["O", 0.2107, 0.5282, 0.9474], ["O", 0.4933, 0.9264, 0.8214], ["O", 0.8728, 0.3913, 0.8878], ["O", 0.0774, 0.6444, 0.9917], ["O", 0.7461, 0.9302, 0.8425], ["O", 0.4084, 0.8134, 0.585], ["O", 0.2982, 0.9918, 0.5154], ["O", 0.1251, 0.1178, 0.5398], ["Al", 0.9293, 0.8507, 0.5125], ["O", 0.4542, 0.6381, 0.5174], ["Al", 0.4859, 0.7539, 0.5485], ["O", 0.7691, 0.631, 0.8984], ["O", 0.9182, 0.2188, 0.5558], ["O", 0.3386, 0.2839, 0.466], ["Si", 0.7266, 0.6934, 0.5498], ["O", 0.696, 0.0875, 0.4359], ["O", 0.555, 0.2628, 0.4457], ["O", 0.9113, 0.7785, 0.7183], ["O", 0.7203, 0.6538, 0.5953], ["O", 0.2786, 0.9342, 0.7348], ["O", 0.8337, 0.5459, 0.6681], ["O", 0.9416, 0.5831, 0.8494], ["O", 0.682, 0.5778, 0.5217], ["O", 0.67, 0.6635, 0.8215], ["O", 0.9007, 0.2482, 0.9506], ["O", 0.7683, 0.444, 0.9558], ["Al", 0.2112, 0.0284, 0.6406], ["Si", 0.5569, 0.5549, 0.5006], ["Si", 0.9433, 0.8619, 0.7553], ["Si", 0.2229, 0.8527, 0.7708], ["O", 0.2678, 0.7148, 0.7708], ["O", 0.1809, 0.5075, 0.8015], ["Si", 0.8871, 0.8773, 0.8388], ["O", 0.3605, 0.3409, 0.8688], ["O", 0.5867, 0.0059, 0.9086], ["O", 0.939, 0.0101, 0.8435], ["Si", 0.7152, 0.5628, 0.7886], ["Al", 0.4367, 0.9317, 0.6141], ["O", 0.0068, 0.645, 0.9189], ["Si", 0.7969, 0.1461, 0.9361], ["Si", 0.7952, 0.1898, 0.6796], ["O", 0.8861, 0.993, 0.7552], ["O", 0.7572, 0.2119, 0.7259], ["Si", 0.6206, 0.9215, 0.738], ["O", 0.0853, 0.9666, 0.6595], ["O", 0.1303, 0.6255, 0.4378], ["O", 0.828, 0.3051, 0.6571], ["Si", 0.8821, 0.39, 0.935], ["O", 0.5822, 0.5836, 0.4522], ["O", 0.1917, 0.2767, 0.8207], ["O", 0.5923, 0.9195, 0.6322], ["Al", 0.0149, 0.1098, 0.5056], ["Si", 0.8081, 0.0713, 0.8469], ["O", 0.3602, 0.1224, 0.8312], ["Al", 0.7148, 0.8492, 0.6592], ["O", 0.5019, 0.1945, 0.5182], ["Si", 0.9015, 0.6636, 0.8867], ["Al", 0.6155, 0.8295, 0.8242], ["O", 0.853, 0.8849, 0.6392], ["O", 0.8932, 0.0895, 0.6742]]}, "structure_after_r2scan": {"lattice_angstrom": [[11.361, 0.0, 0.0], [0.0, 11.361, 0.0], [0.0, 0.0, 33.642]], "sites_fractional": [["Ge", 0.0431, 0.0327, 0.4188], ["Ge", 0.2684, 0.2433, 0.4176], ["Ge", 0.0271, 0.5172, 0.4169], ["Ge", 0.2178, 0.7302, 0.4226], ["Ge", 0.5322, 0.0186, 0.4415], ["Ge", 0.6861, 0.2677, 0.4375], ["Ge", 0.5147, 0.4856, 0.4176], ["Ge", 0.7806, 0.7795, 0.4227], ["Ge", 0.1402, 0.377, 0.3787], ["Ge", 0.4084, 0.1142, 0.3836], ["Ge", 0.1319, 0.8763, 0.376], ["Ge", 0.3706, 0.6234, 0.3827], ["Ge", 0.6481, 0.3748, 0.3745], ["Ge", 0.8758, 0.1286, 0.3831], ["Ge", 0.6204, 0.8865, 0.3862], ["Ge", 0.8865, 0.6349, 0.3803], ["Ge", 0.0009, 0.2526, 0.3399], ["Ge", 0.2628, 0.0093, 0.339], ["Ge", 0.0029, 0.7574, 0.3359], ["Ge", 0.2545, 0.5041, 0.3366], ["Ge", 0.504, 0.2508, 0.3376], ["Ge", 0.7524, 0.0003, 0.3405], ["Ge", 0.5055, 0.7514, 0.3413], ["Ge", 0.7634, 0.5128, 0.3366], ["Ge", 0.125, 0.125, 0.2955], ["Ge", 0.375, 0.375, 0.2955], ["Ge", 0.125, 0.625, 0.2955], ["Ge", 0.375, 0.875, 0.2955], ["Ge", 0.625, 0.125, 0.2955], ["Ge", 0.875, 0.375, 0.2955], ["Ge", 0.625, 0.625, 0.2955], ["Ge", 0.875, 0.875, 0.2955], ["Ge", 0.0, 0.0, 0.2533], ["Ge", 0.25, 0.25, 0.2533], ["Ge", 0.0, 0.5, 0.2533], ["Ge", 0.25, 0.75, 0.2533], ["Ge", 0.5, 0.0, 0.2533], ["Ge", 0.75, 0.25, 0.2533], ["Ge", 0.5, 0.5, 0.2533], ["Ge", 0.75, 0.75, 0.2533], ["Ge", 0.125, 0.375, 0.2111], ["Ge", 0.375, 0.125, 0.2111], ["Ge", 0.125, 0.875, 0.2111], ["Ge", 0.375, 0.625, 0.2111], ["Ge", 0.625, 0.375, 0.2111], ["Ge", 0.875, 0.125, 0.2111], ["Ge", 0.625, 0.875, 0.2111], ["Ge", 0.875, 0.625, 0.2111], ["Ge", 0.0, 0.25, 0.1688], ["Ge", 0.25, 0.0, 0.1688], ["Ge", 0.0, 0.75, 0.1688], ["Ge", 0.25, 0.5, 0.1688], ["Ge", 0.5, 0.25, 0.1688], ["Ge", 0.75, 0.0, 0.1688], ["Ge", 0.5, 0.75, 0.1688], ["Ge", 0.75, 0.5, 0.1688], ["Ge", 0.125, 0.125, 0.1266], ["Ge", 0.375, 0.375, 0.1266], ["Ge", 0.125, 0.625, 0.1266], ["Ge", 0.375, 0.875, 0.1266], ["Ge", 0.625, 0.125, 0.1266], ["Ge", 0.875, 0.375, 0.1266], ["Ge", 0.625, 0.625, 0.1266], ["Ge", 0.875, 0.875, 0.1266], ["Ge", 0.9986, 0.0034, 0.0875], ["Ge", 0.2419, 0.2562, 0.0843], ["Ge", 0.9964, 0.4975, 0.0845], ["Ge", 0.2527, 0.7488, 0.0835], ["Ge", 0.4986, 0.0016, 0.0819], ["Ge", 0.7403, 0.253, 0.0824], ["Ge", 0.4959, 0.4982, 0.0816], ["Ge", 0.7399, 0.7554, 0.0853], ["Ge", 0.1171, 0.3786, 0.0382], ["Ge", 0.3532, 0.1185, 0.0437], ["Ge", 0.1155, 0.8731, 0.0471], ["Ge", 0.3728, 0.6267, 0.0373], ["Ge", 0.6001, 0.3567, 0.0359], ["Ge", 0.8643, 0.1144, 0.0455], ["Ge", 0.6212, 0.8738, 0.0371], ["Ge", 0.8476, 0.6078, 0.0483], ["Ge", 0.9974, 0.2241, 0.0031], ["Ge", 0.204, 0.017, 0.0032], ["Ge", 0.9745, 0.7437, 0.0175], ["Ge", 0.264, 0.4828, 0.9954], ["Ge", 0.4393, 0.2453, 0.9931], ["Ge", 0.795, 0.9569, 0.0003], ["Ge", 0.5147, 0.7353, 0.9934], ["Ge", 0.7066, 0.512, 0.0011], ["O", 0.9968, 0.4459, 0.9563], ["Si", 0.4398, 0.3125, 0.488], ["O", 0.168, 0.5442, 0.727], ["O", 0.2358, 0.999, 0.5941], ["Si", 0.3686, 0.9725, 0.7081], ["Al", 0.3326, 0.239, 0.6844], ["O", 0.9073, 0.4267, 0.601], ["O", 0.4037, 0.114, 0.709], ["O", 0.5357, 0.5044, 0.8782], ["O", 0.4819, 0.0731, 0.5908], ["O", 0.3608, 0.9525, 0.8869], ["Si", 0.2419, 0.5707, 0.7674], ["O", 0.725, 0.0833, 0.5848], ["O", 0.6027, 0.063, 0.7522], ["O", 0.6403, 0.1423, 0.6651], ["Si", 0.8575, 0.086, 0.5703], ["O", 0.2632, 0.973, 0.9591], ["Al", 0.5635, 0.1581, 0.9176], ["Al", 0.6796, 0.5867, 0.6425], ["Si", 0.1053, 0.377, 0.8016], ["O", 0.3073, 0.1953, 0.5649], ["Al", 0.309, 0.0654, 0.9212], ["O", 0.1022, 0.1257, 0.9851], ["O", 0.4711, 0.8048, 0.951], ["Si", 0.4544, 0.1949, 0.5658], ["O", 0.4987, 0.3098, 0.7414], ["Al", 0.6254, 0.6275, 0.8735], ["O", 0.0708, 0.8685, 0.7641], ["O", 0.3626, 0.3731, 0.9794], ["O", 0.7925, 0.1399, 0.889], ["Si", 0.8817, 0.4507, 0.8447], ["Al", 0.805, 0.659, 0.7087], ["O", 0.5629, 0.4865, 0.635], ["O", 0.82, 0.7476, 0.5366], ["O", 0.9802, 0.372, 0.8245], ["O", 0.1528, 0.1401, 0.4163], ["Si", 0.277, 0.2291, 0.8558], ["Al", 0.9011, 0.4263, 0.6531], ["O", 0.4657, 0.2881, 0.6647], ["O", 0.8893, 0.8041, 0.7997], ["O", 0.7616, 0.1508, 0.8107], ["O", 0.236, 0.1814, 0.6449], ["O", 0.7592, 0.3268, 0.4785], ["O", 0.2245, 0.1636, 0.895], ["Al", 0.5604, 0.1872, 0.7182], ["O", 0.795, 0.5966, 0.7555], ["O", 0.592, 0.5121, 0.7666], ["O", 0.9499, 0.4045, 0.5242], ["O", 0.6162, 0.6215, 0.9801], ["Al", 0.7609, 0.0987, 0.762], ["O", 0.0579, 0.0011, 0.4698], ["Si", 0.1258, 0.4105, 0.7147], ["O", 0.2423, 0.3377, 0.7048], ["O", 0.5211, 0.2979, 0.5887], ["O", 0.5633, 0.7732, 0.8747], ["O", 0.9517, 0.0407, 0.6019], ["O", 0.5652, 0.2704, 0.8841], ["O", 0.3679, 0.5027, 0.7658], ["Si", 0.4851, 0.4195, 0.7713], ["Al", 0.5004, 0.8806, 0.9057], ["O", 0.2539, 0.9135, 0.8139], ["Si", 0.9041, 0.3481, 0.4833], ["O", 0.1009, 0.3209, 0.5816], ["Si", 0.4918, 0.3753, 0.8633], ["Si", 0.474, 0.3793, 0.6277], ["O", 0.4574, 0.4389, 0.5084], ["Al", 0.1682, 0.8979, 0.4952], ["O", 0.4967, 0.3669, 0.8155], ["O", 0.2557, 0.8235, 0.4604], ["O", 0.4277, 0.1617, 0.9473], ["O", 0.9617, 0.2217, 0.4735], ["O", 0.8328, 0.0224, 0.9548], ["O", 0.8553, 0.8424, 0.4608], ["O", 0.3286, 0.9568, 0.6606], ["O", 0.9308, 0.4445, 0.4487], ["O", 0.4773, 0.8908, 0.7184], ["O", 0.6006, 0.8089, 0.5436], ["Si", 0.0687, 0.5706, 0.9518], ["Al", 0.619, 0.0635, 0.6202], ["Si", 0.9297, 0.9863, 0.6467], ["O", 0.6968, 0.9271, 0.703], ["Si", 0.229, 0.0673, 0.5526], ["O", 0.7607, 0.4604, 0.8201], ["O", 0.8822, 0.0107, 0.5274], ["O", 0.6727, 0.1939, 0.954], ["O", 0.909, 0.802, 0.8777], ["Al", 0.2291, 0.2923, 0.6055], ["O", 0.336, 0.3977, 0.6148], ["O", 0.8793, 0.8312, 0.9884], ["O", 0.6754, 0.7041, 0.6788], ["O", 0.6391, 0.8377, 0.7735], ["O", 0.0753, 0.3491, 0.7557], ["O", 0.0562, 0.8277, 0.5186], ["O", 0.0309, 0.4131, 0.6797], ["Si", 0.3626, 0.9794, 0.8368], ["Si", 0.9668, 0.3454, 0.5688], ["O", 0.2063, 0.5317, 0.9489], ["O", 0.4855, 0.9279, 0.8232], ["O", 0.8645, 0.3932, 0.8899], ["O", 0.0723, 0.6477, 0.9924], ["O", 0.7371, 0.9316, 0.8435], ["O", 0.3828, 0.8157, 0.5866], ["O", 0.2802, 0.983, 0.5183], ["O", 0.1081, 0.1178, 0.5377], ["Al", 0.9081, 0.8485, 0.5138], ["O", 0.4255, 0.6644, 0.5127], ["Al", 0.4556, 0.7732, 0.5465], ["O", 0.7608, 0.6325, 0.8999], ["O", 0.8997, 0.217, 0.5564], ["O", 0.3122, 0.2888, 0.4673], ["Si", 0.6963, 0.7055, 0.5538], ["O", 0.6637, 0.1157, 0.4384], ["O", 0.5294, 0.3251, 0.448], ["O", 0.8973, 0.7786, 0.7195], ["O", 0.6956, 0.6728, 0.6], ["O", 0.2631, 0.9342, 0.7362], ["O", 0.8167, 0.5494, 0.6683], ["O", 0.9333, 0.5823, 0.8508], ["O", 0.6418, 0.5866, 0.5296], ["O", 0.6637, 0.6644, 0.8224], ["O", 0.8986, 0.2479, 0.9519], ["O", 0.7672, 0.4426, 0.9594], ["Al", 0.1912, 0.0282, 0.6424], ["Si", 0.5243, 0.5668, 0.504], ["Si", 0.9286, 0.8626, 0.7563], ["Si", 0.2084, 0.853, 0.7723], ["O", 0.2503, 0.7144, 0.7725], ["O", 0.1685, 0.5065, 0.8038], ["Si", 0.8772, 0.8774, 0.8394], ["O", 0.3531, 0.3408, 0.8719], ["O", 0.5775, 0.0096, 0.9107], ["O", 0.9308, 0.01, 0.844], ["Si", 0.7055, 0.5617, 0.7895], ["Al", 0.4194, 0.9307, 0.616], ["O", 0.997, 0.6452, 0.9204], ["Si", 0.7939, 0.1464, 0.9365], ["Si", 0.7741, 0.1911, 0.6792], ["O", 0.8694, 0.9926, 0.7565], ["O", 0.7376, 0.2108, 0.7258], ["Si", 0.6047, 0.922, 0.7381], ["O", 0.0645, 0.9687, 0.6613], ["O", 0.1192, 0.6213, 0.4412], ["O", 0.8045, 0.3095, 0.6583], ["Si", 0.8788, 0.3908, 0.9367], ["O", 0.5686, 0.5718, 0.4565], ["O", 0.1834, 0.2769, 0.8235], ["O", 0.5725, 0.9197, 0.6333], ["Al", 0.9941, 0.1065, 0.5053], ["Si", 0.8002, 0.0721, 0.8467], ["O", 0.3521, 0.1223, 0.8338], ["Al", 0.6955, 0.8474, 0.6598], ["O", 0.4824, 0.2079, 0.5177], ["Si", 0.8929, 0.6646, 0.8874], ["Al", 0.6072, 0.8302, 0.8243], ["O", 0.8334, 0.8846, 0.6401], ["O", 0.8733, 0.0925, 0.6733]]}, "definitions": "The barrier for holes is the channel's valence edge less the insulator's, and that for electrons is the insulator's conduction edge less the channel's. By our own rule, the glass's valence edge passes over one filled level for every 20 anions, which in oxides usually puts it 0.2 to 0.7 eV under the highest, and with nitrogen can put it further. Its conduction edge passes over up to as many empty levels that are spread over fewer than ten atoms.", "run_times": ["r²SCAN and HSE06 on the channel's crystal in our DFT code (8 atoms): 44 s on 16 vCPUs (Intel Xeon).", "melt, quench and vibrations of the glass with PET-MAD, 6 runs (112 atoms): 2,626 to 3,510 s each on 4 vCPUs (AMD EPYC).", "r²SCAN relaxation of the glass in our DFT code, 6 runs (112 atoms): 91 to 248 s each on 16 vCPUs (AMD EPYC, Intel Xeon).", "levels of the glass in our DFT code, once with HSE06 and twice with dielectric-dependent PBE0, 6 runs (112 atoms): 170 to 353 s each on 16 vCPUs (AMD EPYC, Intel Xeon).", "melt and quench of the insulator on the channel with PET-MAD, 10 runs (244 atoms): 674 to 1,602 s each on 16 vCPUs (AMD EPYC, Intel Xeon).", "r²SCAN relaxation of the stack in our DFT code, 10 runs (244 atoms): 196 to 440 s each on 16 vCPUs (AMD EPYC, Intel Xeon)."]}